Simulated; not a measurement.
{"formula": "CuNi2O4", "space_group": "Fd-3m", "property": "band gap", "method": {"name": "HSE06, without phonons or spin–orbit coupling", "program": "The DFT code, with its own PAW data", "known_error": "In our tests on 44 magnetic insulators of 3d metals, HSE06 missed the measured gap, mostly an edge of absorption, by 0.7 eV on average, and was usually too wide."}, "notes": ["HSE06 can hold up moments and open a false gap in a compound that is really a metal, as many with one d electron or a mixed valence are.", "The remaining notes are on the crystal's structure and ground state.", "r²SCAN binds monovalent Cu in oxides too weakly against divalent Cu and the metal, by about 0.1 eV for each Cu atom in our test against measurement. So it makes Cu₂O unstable against CuO and Cu, though the real one is stable.", "r²SCAN+U can choose the wrong magnetic order, or give one to a crystal that really has none."], "caution": "The crystal's structure or ground state is in some doubt; see the notes after the results.", "values": {"band_gap_eV": 0.37, "gap_type": null, "least_direct_gap_eV": null, "sizes_of_the_largest_moments_within_atomic_spheres_μB": {"Ni": 1.01, "Cu": 0.77}}, "structure": {"origin_choice": 2, "cell": {"a": 8.162}, "sites": [["Cu", "8a", 0.125, 0.125, 0.125], ["Ni", "16d", 0.5, 0.5, 0.5], ["O", "32e", 0.2602, 0.2602, 0.2602]], "relaxed_in": "r²SCAN+U (U = 2.4 eV on Ni)", "starting_structure": "a calculated one from the Materials Project"}, "ground_state": {"method": "r²SCAN+U", "program": "dft", "energy_above_hull_meV_per_atom": 28, "band_gap_eV": 0.0, "magnetic_order": "ferrimagnetic"}, "notes_on_the_results": {"notes": ["By itself the majority spin has a gap of 0.37 eV, and the minority spin one of 3.57.", "The band edges were sought over the whole zone, but the least direct gap wasn't.", "HSE06's state is the lowest that the DFT code found in a search among other orbitals, spin states and valences, in the ground state's cell and magnetic order.", "It lies 59 meV per atom below the state that HSE06 reaches without a search, which has no gap.", "Its electrons have less symmetry than the structure, which wasn't relaxed in that state.", "A distortion would probably widen the gap.", "The search can miss a lower state, and doesn't try orders of the charges or orbitals that need a larger cell.", "The gap is from a k-mesh of 125 points, and changes by under 1% on one of 343.", "The remaining notes are on the crystal's structure and ground state.", "The crystal comes out as a metal with its U, which suits insulators: a U favours moments, and an order of charges or orbitals that would open a gap can be missed."]}, "run_times": {"this_property": ["HSE06 single point (14 atoms, 5×5×5 k-mesh, spin-polarised): 76 s on 16 vCPUs (Intel Xeon).", "HSE06 search for a lower state of the electrons (14 atoms, 5×5×5 k-mesh, spin-polarised): 40 min on 16 vCPUs (Intel Xeon).", "HSE06 single point with a search for the band edges (14 atoms, 5×5×5 k-mesh, spin-polarised): 58 s on 16 vCPUs (Intel Xeon).", "HSE06 single point with a search for the band edges, on a denser k-mesh (14 atoms, 7×7×7 k-mesh, spin-polarised): 3.0 min on 16 vCPUs (Intel Xeon).", "Together these used 12 vCPU-hours."]}}